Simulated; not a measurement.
{"material": "amorphous SiO₂/largely crystalline HfO₂ with an oxide layer of 50% Li and 50% Sc", "family": "dipole layers between amorphous silica and largely crystalline hafnia", "design": {"dopant": "Sc", "codopant": "Li", "share": 50}, "added_cations_1e14_per_cm2": {"Li": 3.63, "Sc": 3.63}, "method": "Learned potentials made this structure. NEP89 quenched the two films, and PET-MAD relaxed them, and then, with every mass set to 25 u, melted the middle of the stack at 5000 K, held it at 3200 K for 4.5 ps, cooled it to 1400 K in 9 ps and then to 100 K, and relaxed it. r²SCAN at 500 eV (PAW, Γ point, dipole correction) then relaxed it for up to 12 steps, towards 0.12 eV/Å. Atoms tagged 0 stayed where the potentials put them, and those tagged 2 moved as one body. The undoped stacks' and crystalline oxides' values were calculated beforehand in the DFT code, with the same PAW files. A threshold shift is the vacuum step of a blank, which is the same stack with a layer of HfO₂, less this stack's.", "check_against_measurements": "This method missed its check: for six elements, differences between mean shifts were 0.32 V off, where 0.25 was allowed and predicting no change gives 0.44. That supports a large change's direction, and not its size. The other quantities are unchecked. No measured shift was compared for Li. Measured with Sc alone, in other stacks: −0.05 V for a whole film of its oxide, with fixed charge taken out (Adachi et al., ECS Transactions 11(4), 157, 2007).", "limits": "There is no silicon channel, gate metal or fixed charge, and the layer was put at the interface by hand. The potentials have no explicit long-range electrostatics. PET-MAD's energies favour large dipoles more than r²SCAN's do, so it probably exaggerates differences between layers. The slab's free faces can set its gap. The melt's height is fixed by an assumed volume for each oxide, which the added thickness mostly repeats.", "note": "This is one small glass. Its step scatters from glass to glass by 0.6 to 1.2 V, depending on the layer, so only the mean of many is a prediction. A state's shares are as the DFT code divides it among the atoms, and another division would give other shares.", "zero_of_the_shifts": "The blank only adds HfO₂ to HfO₂, which should shift nothing, yet its vacuum step lies 0.26 ± 0.05 V from that of the stack with no layer, for an unknown cause. So the zero of these shifts is unsure by about that much, and those from the blank were mostly more negative than the measured ones.", "threshold_shift_of_all_cells_V": {"mean": -0.654, "standard_error": 0.082, "cells": 128, "mean_from_the_stack_with_no_layer": -0.389}, "r2SCAN": {"vacuum_step_hafnia_less_silica_eV": -1.643, "slab_gap_eV": 3.371, "highest_filled_state_shares": {"O": 0.94, "Si": 0.04, "Hf": 0.0, "Li": 0.02, "Sc": 0.0}, "lowest_empty_state_shares": {"O": 0.39, "Si": 0.0, "Hf": 0.6, "Li": 0.0, "Sc": 0.0}, "threshold_shift_V": 0.05, "largest_force_left_eV_per_angstrom": 0.085, "dopants": {"Li": {"effective_coordination_number": 3.01, "oxygen_bond_angstrom": 1.953, "share_of_its_oxygens_on_Si": 0.86, "share_of_its_oxygens_on_Hf": 0.14}, "Sc": {"effective_coordination_number": 4.58, "oxygen_bond_angstrom": 2.057, "share_of_its_oxygens_on_Si": 0.5, "share_of_its_oxygens_on_Hf": 0.56}}, "Si_O_Si_bridges": 38, "oxygens_on_one_Si": 20, "O_O_bonds": 0}, "structure_from_the_learned_potentials": {"cell_angstrom": [10.5, 10.5, 28.0], "elements": "O O O Si O O Si O O Si Si Si O O Si Si O Si O Si O Si Si Si O O Si O Si O O O Si Si O O Si O O Si O O Si O O O O O O O O O O Si O Si Si O O Si O O O O O O O O Si O O O O O O O Hf Hf Hf Hf Hf Hf O Hf O Hf O O O O Hf O Hf O O O Hf O O Hf O O O O O O Hf Hf O O O O Hf Hf O O O O O O O O O O Hf O O O O O Hf Hf Hf Hf O Hf O Hf O O O O O Hf Li Li Sc O O O Sc O Li Sc O O O O Sc Li", "tags": "1001000010000011101111011111001000101000010000101111001100011000011101012112222121111112122211222211221111112121212121112122212122112222121212211111111111111111", "positions_angstrom": [[8.067, 1.203, 13.757], [1.394, 6.51, 7.518], [8.62, 4.161, 5.261], [0.82, 7.99, 11.082], [8.257, 10.079, 8.8], [5.277, 7.773, 5.732], [3.845, 8.242, 6.3], [9.301, 0.424, 6.699], [4.94, 8.375, 10.244], [4.896, 7.31, 9.011], [1.675, 0.043, 8.886], [8.517, 4.153, 8.389], [9.757, 8.275, 7.432], [2.667, 0.768, 7.849], [8.67, 9.427, 10.352], [8.96, 0.088, 12.966], [1.57, 4.069, 13.445], [6.628, 7.547, 6.586], [4.515, 5.872, 9.551], [3.295, 1.083, 11.16], [4.078, 2.1, 10.117], [8.333, 2.795, 13.737], [4.367, 3.67, 6.303], [5.814, 3.239, 15.252], [10.311, 9.238, 10.705], [9.205, 5.486, 12.275], [8.052, 4.748, 11.504], [0.67, 7.199, 12.45], [2.022, 5.938, 6.136], [6.277, 7.185, 8.153], [8.421, 0.223, 11.385], [3.202, 4.806, 6.169], [3.911, 0.792, 6.839], [8.727, 9.536, 7.35], [6.352, 2.876, 9.727], [3.847, 7.892, 7.904], [9.891, 0.387, 17.828], [3.892, 2.138, 5.881], [4.679, 3.568, 7.893], [0.535, 7.675, 8.239], [0.061, 2.708, 6.43], [0.014, 0.59, 13.15], [7.195, 4.681, 5.931], [7.486, 8.92, 6.519], [1.434, 8.998, 8.482], [0.747, 5.16, 5.419], [9.855, 3.1, 14.21], [3.81, 9.864, 6.058], [0.406, 7.032, 9.751], [7.339, 3.579, 14.73], [5.825, 1.656, 15.542], [1.398, 4.076, 10.766], [7.202, 4.192, 7.469], [10.064, 4.243, 6.08], [7.87, 8.137, 10.676], [3.949, 8.663, 11.548], [5.148, 2.332, 8.821], [7.341, 6.294, 5.87], [0.371, 0.977, 8.685], [2.324, 3.879, 11.999], [2.111, 0.363, 10.377], [2.702, 7.331, 5.546], [9.688, 4.899, 7.532], [8.979, 2.593, 8.505], [5.714, 4.137, 5.453], [8.284, 4.774, 17.146], [4.096, 10.326, 11.822], [8.513, 4.724, 9.901], [9.943, 1.676, 7.554], [2.42, 8.367, 11.069], [5.21, 1.019, 7.835], [2.634, 2.14, 12.271], [9.96, 0.993, 22.739], [4.815, 3.885, 14.215], [1.979, 1.771, 18.4], [1.21, 3.386, 20.723], [2.963, 4.804, 21.205], [1.21, 2.141, 22.311], [8.216, 7.386, 22.314], [2.712, 6.05, 16.976], [6.462, 4.805, 21.204], [8.12, 8.554, 18.609], [4.381, 9.57, 16.94], [7.878, 7.89, 14.93], [9.833, 2.009, 18.045], [2.766, 0.509, 17.166], [6.481, 4.568, 19.057], [8.222, 8.635, 20.732], [6.826, 2.066, 18.228], [1.212, 5.914, 20.924], [9.963, 10.05, 21.217], [1.214, 8.636, 20.731], [1.197, 3.491, 18.555], [2.095, 1.378, 15.447], [9.966, 8.682, 22.694], [2.962, 8.684, 22.687], [8.212, 2.139, 22.309], [2.96, 3.436, 22.68], [8.648, 9.128, 13.562], [8.27, 3.402, 18.574], [9.961, 3.435, 22.685], [4.711, 0.666, 20.92], [0.745, 10.16, 17.201], [9.884, 7.423, 18.711], [6.507, 7.286, 18.784], [1.204, 7.354, 16.857], [4.592, 8.333, 18.609], [6.558, 5.955, 17.181], [4.714, 5.918, 20.916], [1.116, 4.708, 16.947], [6.459, 3.435, 22.675], [3.123, 4.357, 18.755], [2.96, 10.052, 21.213], [6.211, 0.341, 16.988], [2.967, 6.241, 22.733], [2.818, 7.238, 18.784], [8.214, 0.662, 20.925], [8.46, 10.305, 17.283], [6.343, 6.557, 15.035], [4.457, 1.48, 17.749], [2.961, 0.996, 22.736], [5.495, 4.077, 16.709], [1.209, 0.664, 20.926], [4.709, 3.392, 20.721], [6.461, 10.053, 21.213], [6.356, 9.805, 18.945], [6.463, 6.242, 22.732], [3.19, 6.215, 15.08], [8.217, 3.386, 20.723], [8.214, 5.915, 20.921], [1.087, 2.057, 13.934], [4.965, 3.198, 18.539], [4.71, 2.142, 22.305], [4.715, 7.388, 22.311], [9.962, 6.24, 22.737], [9.963, 4.801, 21.209], [8.136, 7.384, 16.903], [1.213, 7.387, 22.315], [4.677, 6.8, 17.193], [6.464, 8.684, 22.685], [2.872, 9.761, 19.016], [4.713, 8.64, 20.729], [6.459, 0.995, 22.733], [1.154, 8.454, 18.585], [0.109, 5.225, 10.292], [6.427, 7.445, 11.419], [5.117, 4.443, 10.623], [8.038, 3.207, 12.128], [6.564, 5.379, 11.617], [4.567, 7.733, 12.712], [4.543, 5.818, 13.767], [9.567, 6.548, 15.03], [4.996, 8.244, 15.579], [0.122, 5.72, 13.566], [3.725, 4.693, 12.02], [9.988, 4.49, 19.136], [6.661, 9.273, 15.732], [9.929, 9.947, 19.187], [9.935, 6.132, 17.007], [7.832, 1.886, 10.531]]}, "structure_after_r2SCAN": {"cell_angstrom": [10.5, 10.5, 28.0], "elements": "O O O Si O O Si O O Si Si Si O O Si Si O Si O Si O Si Si Si O O Si O Si O O O Si Si O O Si O O Si O O Si O O O O O O O O O O Si O Si Si O O Si O O O O O O O O Si O O O O O O O Hf Hf Hf Hf Hf Hf O Hf O Hf O O O O Hf O Hf O O O Hf O O Hf O O O O O O Hf Hf O O O O Hf Hf O O O O O O O O O O Hf O O O O O Hf Hf Hf Hf O Hf O Hf O O O O O Hf Li Li Sc O O O Sc O Li Sc O O O O Sc Li", "tags": "1001000010000011101111011111001000101000010000101111001100011000011101012112222121111112122211222211221111112121212121112122212122112222121212211111111111111111", "positions_angstrom": [[7.867, 1.242, 13.682], [1.394, 6.51, 7.518], [8.62, 4.161, 5.261], [0.771, 8.096, 11.042], [8.257, 10.079, 8.8], [5.277, 7.773, 5.732], [3.845, 8.242, 6.3], [9.301, 0.424, 6.699], [4.924, 8.35, 10.289], [4.896, 7.31, 9.011], [1.675, 0.043, 8.886], [8.517, 4.153, 8.389], [9.757, 8.275, 7.432], [2.667, 0.768, 7.849], [8.647, 9.456, 10.32], [8.781, 0.16, 12.875], [1.261, 4.155, 13.076], [6.628, 7.547, 6.586], [4.622, 5.855, 9.571], [3.25, 1.157, 11.126], [4.066, 2.127, 10.094], [8.169, 2.831, 13.7], [4.367, 3.67, 6.303], [5.485, 3.332, 14.879], [10.288, 9.345, 10.643], [9.376, 5.499, 12.126], [8.113, 4.821, 11.484], [0.619, 7.454, 12.48], [2.022, 5.938, 6.136], [6.277, 7.185, 8.153], [8.282, 0.26, 11.295], [3.202, 4.806, 6.169], [3.911, 0.792, 6.839], [8.727, 9.536, 7.35], [6.34, 2.894, 9.735], [3.847, 7.892, 7.904], [9.425, 0.568, 17.4], [3.892, 2.138, 5.881], [4.679, 3.568, 7.893], [0.535, 7.675, 8.239], [0.061, 2.708, 6.43], [-0.178, 0.675, 12.993], [7.195, 4.681, 5.931], [7.486, 8.92, 6.519], [1.434, 8.998, 8.482], [0.747, 5.16, 5.419], [9.653, 3.092, 14.279], [3.81, 9.864, 6.058], [0.377, 7.073, 9.765], [7.087, 3.575, 14.625], [5.319, 1.752, 15.106], [1.273, 3.971, 10.394], [7.202, 4.192, 7.469], [10.064, 4.243, 6.08], [7.928, 8.12, 10.638], [3.872, 8.755, 11.518], [5.148, 2.332, 8.821], [7.341, 6.294, 5.87], [0.371, 0.977, 8.685], [2.12, 3.938, 11.693], [2.088, 0.385, 10.372], [2.702, 7.331, 5.546], [9.688, 4.899, 7.532], [8.979, 2.593, 8.505], [5.714, 4.137, 5.453], [7.753, 4.945, 16.791], [4.053, 10.4, 11.796], [8.496, 4.745, 9.873], [9.943, 1.676, 7.554], [2.386, 8.414, 10.976], [5.21, 1.019, 7.835], [2.534, 2.258, 12.136], [9.442, 1.185, 22.315], [4.711, 4.021, 13.683], [1.614, 1.965, 18.07], [0.692, 3.578, 20.299], [2.445, 4.995, 20.78], [0.692, 2.332, 21.886], [7.698, 7.577, 21.89], [2.195, 6.156, 16.663], [5.944, 4.996, 20.779], [7.613, 8.745, 18.202], [3.927, 9.698, 16.509], [7.491, 7.932, 14.608], [9.399, 2.191, 17.652], [2.367, 0.653, 16.846], [5.946, 4.714, 18.645], [7.704, 8.826, 20.307], [6.377, 2.234, 17.754], [0.694, 6.106, 20.499], [9.445, 10.241, 20.793], [0.696, 8.827, 20.306], [0.676, 3.609, 18.141], [1.883, 1.598, 15.166], [9.448, 8.873, 22.269], [2.444, 8.875, 22.263], [7.693, 2.33, 21.885], [2.442, 3.628, 22.255], [8.48, 9.198, 13.444], [7.762, 3.56, 18.172], [9.443, 3.626, 22.26], [4.193, 0.857, 20.496], [0.291, 10.366, 16.794], [9.39, 7.621, 18.366], [5.982, 7.47, 18.376], [0.705, 7.478, 16.501], [4.096, 8.471, 18.175], [6.037, 6.108, 16.794], [4.195, 6.11, 20.492], [0.591, 4.83, 16.55], [5.941, 3.626, 22.25], [2.619, 4.555, 18.304], [2.442, 10.243, 20.789], [5.777, 0.477, 16.558], [2.448, 6.432, 22.308], [2.317, 7.409, 18.42], [7.696, 0.853, 20.5], [7.991, 10.501, 16.861], [5.924, 6.596, 14.732], [4.062, 1.581, 17.407], [2.443, 1.187, 22.311], [4.983, 4.187, 16.271], [0.691, 0.855, 20.502], [4.191, 3.583, 20.296], [5.943, 10.244, 20.788], [5.878, 9.985, 18.537], [5.945, 6.433, 22.307], [2.484, 6.114, 14.694], [7.699, 3.578, 20.298], [7.696, 6.106, 20.496], [0.847, 2.202, 13.682], [4.438, 3.356, 18.113], [4.192, 2.333, 21.88], [4.196, 7.579, 21.886], [9.444, 6.431, 22.312], [9.445, 4.993, 20.784], [7.664, 7.514, 16.57], [0.695, 7.578, 21.891], [4.136, 6.901, 16.777], [5.946, 8.875, 22.26], [2.389, 9.912, 18.614], [4.194, 8.832, 20.304], [5.941, 1.186, 22.309], [0.653, 8.626, 18.176], [0.007, 5.265, 10.291], [6.489, 7.364, 11.205], [5.137, 4.439, 10.728], [8.02, 3.282, 12.101], [6.626, 5.463, 11.599], [4.325, 7.912, 12.82], [4.088, 5.926, 13.572], [9.147, 6.619, 14.763], [4.563, 8.63, 14.879], [0.145, 5.963, 13.585], [3.429, 4.898, 11.766], [9.486, 4.693, 18.706], [6.252, 9.369, 15.344], [9.428, 10.142, 18.764], [9.423, 6.236, 16.749], [7.89, 1.953, 10.4]]}, "run_times": ["melt and quench of 2 cells with the learned potential PET-MAD, 64 runs (160 atoms): 2,253 to 5,041 s each on 4 vCPUs (AMD EPYC, Intel Xeon).", "r²SCAN relaxation, 128 runs (160 atoms): 98 to 742 s each on 16 vCPUs (AMD EPYC, Intel Xeon).", "HSE06 single point, 4 runs (160 atoms): 437 to 565 s each on 16 vCPUs (AMD EPYC)."]}